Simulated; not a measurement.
{"series": "Reduction of Ru(VIII) with only water's ligands, at a net charge of q, to Ru(VII), with a proton for each electron", "what_changes": "the net charge q, by protons", "about": "These values are gathered from the members' own records, and the series may have further members that aren't given here. A pair of members is compared in the methods that have both. The methods disagree on it if two put it in opposite orders, each by more than any stated margin, and it's otherwise too close to tell if one is within that margin. Signs are counted likewise. A percentage is null where the mean size is within the margin. Agreement between methods doesn't show that they're right.", "quantities": [{"quantity": "standard potential against the hydrogen electrode, in V, with 12 outer waters", "methods_and_checks": ["Single points in def2-TZVPD and SMD water, with any CCSD(T) in a local approximation (DLPNO) and near its basis limit, on B3LYP-D4's structures and vibrations of the lowest forms that a learned potential proposed, at 25 °C. Any CCSD(T) has ωB97M-V's outer waters. All methods share their arrangements, which scatter by about 6 kJ/mol a solute, so small differences between members may be chance. Against 76 potentials that were measured, or follow from measured constants, ωB97M-V's values with 12 outer waters were 0.20 V off on average (34% of their mean size), with a mean error of +0.12. The other methods' average misses were: PBE0-D3(BJ) 0.19, r²SCAN-D4 0.31, CCSD(T) 0.08 (on 12). Between like-charged cases that differ only in the ion or the ligand, the 104 changes were off by 35% of their measured mean size, and 96% of the 83 of 0.2 V or more had the right sign. Within one oxidation state, the 46 changes were off by 14% of their measured mean size, and 100% of the 35 of 0.2 V or more had the right sign. The check of ωB97M-V, whose marks were 0.3 V, 50% and 85%, was passed."], "members": [{"member": "q = 0", "note": "[RuO₄] + H₂O + H⁺ + e⁻ ⇌ [RuO₃(OH)(H₂O)]. Its record lists a doubt.", "ωB97M-V": 1.55, "PBE0-D3(BJ)": 1.32, "r²SCAN-D4": 0.87}, {"member": "q = −1", "note": "[RuO₄(OH)]⁻ + H⁺ + e⁻ ⇌ [RuO₄]⁻ + H₂O. Its record lists a doubt.", "ωB97M-V": 2.42, "PBE0-D3(BJ)": 2.33, "r²SCAN-D4": 1.65}], "agreement": {"margin": 0.05, "all methods": {"on_each_member's_sign": {"agree": 2, "disagree": 0}, "on_each_pair's_order": {"agree": 1, "disagree": 0}}, "PBE0-D3(BJ) against ωB97M-V": {"on_each_member's_sign": {"agree": 2, "disagree": 0}, "on_each_pair's_order": {"agree": 1, "disagree": 0}, "mean_difference": -0.16, "mean_absolute_difference_as_percent_of_the_mean_size": 8.1, "mean_absolute_difference_in_changes_between_members_as_percent_of_their_mean_size": 16.1}, "r²SCAN-D4 against ωB97M-V": {"on_each_member's_sign": {"agree": 2, "disagree": 0}, "on_each_pair's_order": {"agree": 1, "disagree": 0}, "mean_difference": -0.725, "mean_absolute_difference_as_percent_of_the_mean_size": 36.5, "mean_absolute_difference_in_changes_between_members_as_percent_of_their_mean_size": 10.3}}}, {"quantity": "standard potential against the hydrogen electrode, in V, with no outer waters", "methods_and_checks": ["Single points in def2-TZVPD and SMD water, with any CCSD(T) in a local approximation (DLPNO) and near its basis limit, on B3LYP-D4's structures and vibrations of the lowest forms that a learned potential proposed, at 25 °C. Each species' form was chosen by ωB97M-V, allowing for outer waters, and so needn't be its lowest without them, or in another method. Against 76 potentials that were measured, or follow from measured constants, ωB97M-V's values with no outer waters were 0.47 V off on average (83% of their mean size), with a mean error of +0.43. The other methods' average misses were: PBE0-D3(BJ) 0.36, r²SCAN-D4 0.27, LC-ωPBE-D3(BJ) 0.44, CCSD(T) 0.29 (on 12). Between like-charged cases that differ only in the ion or the ligand, the 104 changes were off by 29% of their measured mean size, and 99% of the 83 of 0.2 V or more had the right sign. Within one oxidation state, the 46 changes were off by 18% of their measured mean size, and 100% of the 35 of 0.2 V or more had the right sign. The check of ωB97M-V, whose marks were 0.3 V, 50% and 85%, was missed."], "members": [{"member": "q = 0", "note": "[RuO₄] + H₂O + H⁺ + e⁻ ⇌ [RuO₃(OH)(H₂O)]. Its record lists a doubt.", "ωB97M-V": 1.16, "PBE0-D3(BJ)": 0.91, "r²SCAN-D4": 0.51, "LC-ωPBE-D3(BJ)": 1.16}, {"member": "q = −1", "note": "[RuO₄(OH)]⁻ + H⁺ + e⁻ ⇌ [RuO₄]⁻ + H₂O. Its record lists a doubt.", "ωB97M-V": 2.78, "PBE0-D3(BJ)": 2.58, "r²SCAN-D4": 1.97, "LC-ωPBE-D3(BJ)": 2.88}], "agreement": {"margin": 0.05, "all methods": {"on_each_member's_sign": {"agree": 2, "disagree": 0}, "on_each_pair's_order": {"agree": 1, "disagree": 0}}, "PBE0-D3(BJ) against ωB97M-V": {"on_each_member's_sign": {"agree": 2, "disagree": 0}, "on_each_pair's_order": {"agree": 1, "disagree": 0}, "mean_difference": -0.225, "mean_absolute_difference_as_percent_of_the_mean_size": 11.4, "mean_absolute_difference_in_changes_between_members_as_percent_of_their_mean_size": 3.1}, "r²SCAN-D4 against ωB97M-V": {"on_each_member's_sign": {"agree": 2, "disagree": 0}, "on_each_pair's_order": {"agree": 1, "disagree": 0}, "mean_difference": -0.73, "mean_absolute_difference_as_percent_of_the_mean_size": 37.1, "mean_absolute_difference_in_changes_between_members_as_percent_of_their_mean_size": 9.9}, "LC-ωPBE-D3(BJ) against ωB97M-V": {"on_each_member's_sign": {"agree": 2, "disagree": 0}, "on_each_pair's_order": {"agree": 1, "disagree": 0}, "mean_difference": 0.05, "mean_absolute_difference_as_percent_of_the_mean_size": 2.5, "mean_absolute_difference_in_changes_between_members_as_percent_of_their_mean_size": 6.2}}}]}